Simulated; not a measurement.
{"formula": "Zr3NiAu2Zn3", "space_group": "P-62m", "property": "Bader charges", "method": {"name": "r²SCAN, with Bader's analysis of the density", "program": "our DFT code", "known_error": "In our tests on over 100 crystals, our DFT code's and VASP's mean charges of an element differed by 0.01 e in the median, and by about 0.3 e at most, in perchlorates, where our DFT code's match a calculation with all the electrons."}, "notes": ["A Bader charge is not an oxidation state: in a salt it's usually smaller, and in an alloy it also counts how the atoms share the space.", "Our own script averages the atoms' charges, and gives any maximum of the density on a bond between two like atoms of a non-metal or metalloid to those atoms.", "Electrons between the atoms, as in an electride, count as an atom's unless the density has a maximum there.", "The values leave out spin–orbit coupling."], "caution": "The crystal's structure or ground state is in some doubt; see the notes after the results.", "values": {"mean_charges_e": {"Zr": 1.68, "Ni": -0.95, "Au": -1.83, "Zn": -0.15}, "mean_basin_volumes_Å3": {"Zr": 14.3, "Ni": 16.0, "Au": 25.3, "Zn": 15.5}}, "structure": {"cell": {"a": 7.064, "c": 3.611}, "sites": [["Zr", "3f", 0.3852, 0, 0], ["Ni", "1a", 0, 0, 0], ["Au", "2d", "1/3", "2/3", 0.5], ["Zn", "3g", 0.754, 0, 0.5]], "relaxed_in": "r²SCAN", "starting_structure": "a calculated one from the Open Quantum Materials Database"}, "ground_state": {"method": "r²SCAN", "program": "our DFT code", "energy_above_hull_meV_per_atom": 32, "magnetic_order": "none"}, "notes_on_the_results": {"notes": ["The remaining notes are on the crystal's structure and ground state.", "Started from a learned potential's guess instead, DFT relaxes the crystal into another form, with space group P-62m and 17.32 Å³ per atom, which is 10 meV per atom lower, and which the energy above the hull doesn't count."]}, "run_times": {"this_property": ["Our DFT code, r²SCAN single point with Bader charges (9 atoms, 686 k-points): 54 s on 4 vCPUs (Intel Xeon)."]}}